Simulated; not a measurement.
{"formula": "YbGe2VO7", "space_group": "P1", "property": "band gap", "method": {"name": "HSE06, without phonons or spin–orbit coupling", "program": "dft", "known_error": "In our tests on 44 magnetic insulators of 3d metals, HSE06 missed the measured gap, mostly an edge of absorption, by 0.7 eV on average, and was usually too wide."}, "notes": ["Whether the gap is direct is judged in the zone of the magnetic cell, which is twice as large as the crystal's primitive cell and folds its bands.", "HSE06 can hold up moments and open a false gap in a compound that is really a metal, as many with one d electron or a mixed valence are.", "Excitations within a partly filled d shell can absorb light far below this gap.", "Spin–orbit coupling, which is left out, splits a partly filled f shell, and may change this gap markedly.", "The remaining notes are on the crystal's structure and ground state.", "r²SCAN binds trivalent Yb too weakly, by about 0.6 eV for each Yb atom beyond its usual error, and divalent YbCl₂ by 0.4, in our tests against measurement. It also puts Yb's filled 4f levels too high, which narrows the gap of a compound of divalent Yb or closes it.", "r²SCAN+U can choose the wrong magnetic order, or give one to a crystal that really has none.", "With a U, an order of the d orbitals can distort a crystal far more than it really does."], "caution": "The crystal's structure or ground state is in some doubt; see the notes after the results.", "structure": {"cell": {"a": 4.82, "b": 5.439, "c": 5.451, "alpha": 104.12, "beta": 98.05, "gamma": 95.02}, "sites": [["Yb", "1a", 0, 0, 0], ["Ge", "1a", 0.384, 0.9513, 0.525], ["Ge", "1a", 0.55, 0.5021, 0.067], ["V", "1a", 0.959, 0.3986, 0.6195], ["O", "1a", 0.1695, 0.1571, 0.4104], ["O", "1a", 0.1973, 0.7555, 0.671], ["O", "1a", 0.2366, 0.3159, 0.8995], ["O", "1a", 0.4353, 0.7957, 0.2096], ["O", "1a", 0.7114, 0.1012, 0.6972], ["O", "1a", 0.7395, 0.3565, 0.2734], ["O", "1a", 0.7723, 0.6075, 0.8728]], "relaxed_in": "r²SCAN+U (U = 1 eV on V)", "starting_structure": "a calculated one from the Alexandria database"}, "values": {"band_gap_eV": 2.52, "gap_type": "direct", "least_direct_gap_eV": 2.52, "band_gap_with_spin_orbit_eV": null, "sizes_of_the_largest_moments_within_atomic_spheres_μB": {"V": 1.52, "Yb": 0.98}}, "ground_state": {"method": "r²SCAN+U", "program": "dft", "energy_above_hull_meV_per_atom": 38, "band_gap_eV": 0.09, "band_gap_with_spin_orbit_eV": 0.08, "magnetic_order": "antiferromagnetic"}, "notes_on_the_results": {"notes": ["HSE06 with spin–orbit coupling isn't set up here for magnets. The change that the coupling makes in r²SCAN+U would leave a gap of 2.51 eV, but what it does to this partly filled shell there needn't hold in HSE06.", "The remaining notes are on the crystal's structure and ground state.", "The crystal's relaxation began in space group C2 with 11 atoms in the primitive cell, and didn't keep that symmetry.", "Against the structure on which the magnetic orders were first compared, the lowest one's relaxation strains the crystal by up to 1.9% and shifts atoms by up to 0.17 Å."]}, "run_times": {"this_property": ["HSE06 single point with band energies, 2 runs (22 atoms, 32 k-points, spin-polarised): 45 min (bands at 6 k-points) and 1.7 h (bands at 7 k-points) on 16 vCPUs (Intel Xeon)."]}}